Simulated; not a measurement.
{"formula": "Sc3TaCo4", "space_group": "P4/mmm", "property": "magnetic ground state among collinear orders", "method": {"name": "r²SCAN", "program": "dft", "known_error": "On metals of V to Ni other than oxides and halides in our tests, it told rightly whether a magnet has a net moment or is an antiferromagnet in 82 of 96, made strong magnets' net moments 14% too large on average, and gave moments to 13 of 22 that have no magnetic order. Its competing phases and elements may have used any of our builds. Put on one zero, their energies agreed within 0.13 meV per atom in nine of ten, but about one magnetic run in fifty ended in another state."}, "notes": ["The moments are spins alone, and a site's is that within a sphere whose radius is about 0.4 of its atom's shortest bond.", "A label such as Sc1 counts that element's sites, in the structure's order.", "The values with spin–orbit coupling rest on a further run, with no atom moved and the spins started along c. All the others leave it out.", "The polarisation is averaged over about 0.1 eV.", "Moments that are too large can reverse the polarisation's sign, as they do in iron.", "r²SCAN puts the magnetic metals Cr, Fe and Co too low in energy beside many of their compounds, so one that has been made can seem unstable, most of all where that element is among its competing phases.", "In our tests r²SCAN made most magnetic metals' net moments too large, a few by over half. A weak moment can be several times too large, and even a large one may not be real."], "caution": "Some of these results are doubtful; see the notes after them.", "structure": {"cell": {"a": 3.113, "c": 12.602}, "sites": [["Sc", "1a", 0, 0, 0], ["Sc", "2g", 0, 0, 0.2486], ["Ta", "1b", 0, 0, 0.5], ["Co", "2h", 0.5, 0.5, 0.1275], ["Co", "2h", 0.5, 0.5, 0.3884]], "relaxed_in": "r²SCAN", "starting_structure": "a calculated one from the Alexandria database"}, "values": {"magnetic_order": "ferromagnetic", "kind_of_order_is_decided_in_this_method": false, "net_moment_μB_per_formula_unit": 2.27, "magnetisation_T": 0.22, "site_moments_μB": {"Sc1": -0.37, "Sc2": -0.3, "Ta": -0.17, "Co1": 1.2, "Co2": 1.28}, "spin_polarisation_at_fermi_level_percent": 65, "with_spin_orbit": {"sizes_of_spin_moments_μB": {"Sc": 0.32, "Ta": 0.16, "Co": 1.24}, "net_spin_moment_μB_per_formula_unit": 2.3}, "without_it_on_the_same_k_points": {"sizes_of_spin_moments_μB": {"Sc": 0.32, "Ta": 0.16, "Co": 1.25}, "net_spin_moment_μB_per_formula_unit": 2.3}, "list_of_orders": [{"order": "spins opposed in all of the Co2–Co2 pairs at 2.82 Å, none of the Co1–Co1 pairs at 3.11 Å, none at 3.22 Å and none of the Co1–Co2 pairs at 3.29 Å", "energy_meV_per_magnetic_atom": -0.1}, {"order": "parallel spins", "energy_meV_per_magnetic_atom": 0}, {"order": "spins opposed in all of the Co2–Co2 pairs at 2.82 Å, half of the Co1–Co1 pairs at 3.11 Å, none at 3.22 Å and none of the Co1–Co2 pairs at 3.29 Å", "energy_meV_per_magnetic_atom": 30}]}, "ground_state": {"method": "r²SCAN", "program": "dft", "energy_above_hull_meV_per_atom": 12}, "notes_on_the_results": {"notes": ["By their coarse meshes of k-points, the list's energies can be several meV off.", "Another structure of this formula, one built by analogy with a form of Sc₃HfCo₄, in space group Pmmm, lies 7 meV per atom below the crystal.", "The magnetic order is undecided, since the lowest states are too close to rank with confidence. One of them has opposed spins and no net moment, and the values are for another. The opposed moments on Sc are too small to count in the order's name, and over 0.5 μB they would make it ferrimagnetic.", "This is the lowest state found from 28 collinear starts. The list's distances and energies, per Co, are from rougher runs with fewer k-points, on the structure relaxed from parallel spins. With the two compared states relaxed and with the full k-points, the best other state lies 0.1 meV per Co higher. The best other state turns over less often than the simplest orders do, as with two layers up and two down, or unevenly, as with one spin in four. Against parallel spins, the lowest of the simplest lies at +32 meV per Co with the full k-points. The list leaves out further states, from +32 up."]}}